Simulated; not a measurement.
{"formula": "Ag3(NO3)2(N3)", "space_group": "Cmc2_1", "property": "surface energy and band edges", "of": {"face": "(0 1 0)", "termination": "N, with NO4 at 0.24 Å beneath it as cut"}, "method": {"name": "r²SCAN on a slab, with HSE06 for the band edges that are marked so", "program": "dft", "known_error": "In our tests on ten faces, ionisation energies were on average 0.4 eV off in HSE06 and 0.8 in r²SCAN, and up to 1.1 and 1.7 too low (MgO), and seven faces' affinities 0.3 and 0.4 eV off on average, and up to 0.9 and 1.2; the surface energy is untested."}, "notes": ["The band edges are the crystal's own, and leave out the face's states in the gap.", "The cut breaks 3.3 Ag–N (2.23 to 2.32 Å) and 3.3 Ag–O (2.47 Å) bonds per nm², for the two new faces together.", "The slab is bare and stoichiometric. A learned potential (PET-OMat) chose its cut and starting positions, from which r²SCAN relaxed it, with its middle held. A reconstruction may have been missed.", "The remaining notes are on the crystal's structure and ground state.", "r²SCAN makes azides too stable beside N₂. So an azide can seem stable though the real one would release energy by giving off N₂.", "r²SCAN puts Cu's and Ag's filled d levels too high, so such a compound's gap is typically 0.8 to 1.5 eV too narrow, and can close."], "values": {"surface_energy_J_per_m2": 0.24, "ionisation_energy_eV": 6.04, "electron_affinity_eV": 3.58, "ionisation_energy_hse06_eV": 6.69, "electron_affinity_hse06_eV": 3.11, "gap_at_face_eV": 2.07, "filled_surface_states_above_valence_top_eV": 0.38, "tensile_surface_stress_averaged_over_directions_N_per_m": 0.1, "outer_atoms_move_out_from_slab_middle_A": {"N": -0.22}}, "structure": {"cell": {"a": 13.205, "b": 5.857, "c": 9.278}, "sites": [["Ag", "4a", 0, 0.0774, 0], ["Ag", "8b", 0.1374, 0.4087, 0.4387], ["N", "4a", 0, 0.2939, 0.5876], ["N", "4a", 0, 0.3234, 0.713], ["N", "4a", 0, 0.3585, 0.8378], ["N", "8b", 0.1979, 0.1288, 0.1697], ["O", "8b", 0.1122, 0.1676, 0.2238], ["O", "8b", 0.2016, 0.0614, 0.0399], ["O", "8b", 0.2235, 0.3416, 0.7399]], "relaxed_in": "r²SCAN", "starting_structure": "a measured one from the Crystallography Open Database", "slab": {"atoms": 168, "thickness_A": 17.6, "surface_cell": {"a": 9.28, "b": 13.2, "gamma": 90.0}}}, "ground_state": {"method": "r²SCAN", "program": "dft", "energy_above_hull_meV_per_atom": 168, "magnetic_order": "none"}, "notes_on_the_results": {"notes": ["Another cut of this face gives 0.18 J/m²."]}, "run_times": {"this_property": ["The learned potential PET-OMat, first guess at the structure, which DFT may not use (28 atoms): 10 s on 4 vCPUs (AMD EPYC).", "The learned potential PET-OMat, screening and relaxations of candidate slabs, 3 runs (at most 128 atoms): from 6.7 min (1 face) to 20 min (13 faces) on 16 vCPUs, summing to 34 min.", "r²SCAN relaxation in a fixed cell, 12 runs (cell with vacuum): from 36 s (56 atoms, 6 k-points, 9 steps) to 2.0 min (168 atoms, 4 k-points, 7 steps) on 16 vCPUs (AMD EPYC), summing to 15 min.", "r²SCAN single point, 17 runs: from 14 s (56 atoms, 6 k-points, cell with vacuum) to 1.9 min (168 atoms, 6 k-points, cell with vacuum) on 16 vCPUs (AMD EPYC), summing to 11 min.", "r²SCAN single point, 5 runs: from 25 s (28 atoms, 48 k-points) to 53 s (56 atoms, 4 k-points, cell with vacuum) on 4 vCPUs (AMD EPYC), summing to 3.4 min.", "r²SCAN single point with band energies, 6 runs (cell with vacuum): from 63 s (84 atoms, 9 k-points, bands at 14 k-points) to 4.1 min (168 atoms, 6 k-points, bands at 12 k-points) on 16 vCPUs (AMD EPYC), summing to 13 min.", "r²SCAN single point with band energies, 2 runs (28 atoms, bands at 1 k-point): 19 s (32 k-points) and 22 s (45 k-points) on 4 vCPUs (AMD EPYC).", "HSE06 single point with band energies (28 atoms, 45 k-points, bands at 2 k-points): 37 s on 16 vCPUs (AMD EPYC).", "HSE06 single point, 6 runs (cell with vacuum): from 64 s (56 atoms, 4 k-points) to 2.0 min (112 atoms, 2 k-points) on 16 vCPUs (AMD EPYC), summing to 10 min.", "Together these used 23 vCPU-hours.", "These runs were for 6 cuts of its faces together."]}}